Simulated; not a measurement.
{"formula": "Sc2Pd4GaAl", "space_group": "P4/mmm", "property": "electron–phonon coupling and superconductivity", "method": {"name": "An attempt at harmonic phonons and their coupling to the electrons by linear response in r²SCAN, without spin–orbit coupling", "program": "dft", "known_error": "In our tests, several metals that have been made had an imaginary phonon in PBEsol, and of the 48 that didn't, three had one in r²SCAN."}, "structure": {"cell": {"a": 4.48, "c": 6.349}, "sites": [["Sc", "1a", 0, 0, 0], ["Sc", "1d", 0.5, 0.5, 0.5], ["Pd", "4i", 0, 0.5, 0.2466], ["Ga", "1b", 0, 0, 0.5], ["Al", "1c", 0.5, 0.5, 0]], "relaxed_in": "r²SCAN", "starting_structure": "a calculated one from the Open Quantum Materials Database"}, "values": {"electron_phonon_coupling_lambda": null, "superconducting_temperature_K": null}, "ground_state": {"method": "r²SCAN", "program": "dft", "energy_above_hull_meV_per_atom": 1, "magnetic_order": "none"}, "notes_on_the_results": {"notes": ["No value is given. In r²SCAN it has an imaginary harmonic phonon, of 1.8i meV at q = (0.25, 0.25, 0.5) in the reciprocal axes of the cell that is given, which is small enough to be an error of the meshes or the functional. In that phonon, Pd has 64% of the atoms' mean square displacement and Sc 23%. That displacement is 52% along c and 48% in the plane of a and b. Of the mean square motion between Pd and its nearest neighbours (Ga, Sc and Al), 4% is along the bonds and the rest across them. There were 3 runs, in which the phonons' mesh, the k-points and the Fermi surface's mesh stood for supercells of the following widths. At 13, 38 and 102 Å, some phonons came out imaginary between the calculated wavevectors. At 18, 36 and 107 Å, a calculated phonon was imaginary, at 1.7i meV. At 18, 54 and 107 Å, a calculated phonon was imaginary, at 1.8i meV."]}, "run_times": {"this_property": ["r²SCAN single point, 2 runs (8 atoms): 10 s (72 k-points) and 26 s (720 k-points) on 4 vCPUs (Intel Xeon).", "r²SCAN relaxation (8 atoms, 294 k-points, 4 steps): 23 s on 4 vCPUs (Intel Xeon).", "r²SCAN DFPT electron–phonon coupling with its ground state, Boltzmann resistivity and Eliashberg equations, completed despite an imaginary phonon, 3 runs (8 atoms): from 9.7 min (486 k-points, 18-point q-mesh, 9,216-point fine k- and q-mesh) to 15 min (864 k-points, 32-point q-mesh, 6,912-point fine k- and q-mesh) on 60 vCPUs (Intel Xeon), summing to 36 min.", "Together these used 36 vCPU-hours."]}}